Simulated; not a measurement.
{"compound": "Os(acac)3", "formula": "C15H21O6Os", "g_per_mol": 487.6, "ligands_with_charges_guessed_from_their_bond_lengths": {"acac": "CC(=O)C=C(C)[O-], bound by 2 O in the start"}, "crystal": "This packing is hypothetical. The start is the measured structure of Ru(acac)3 (at 293 K, Reynolds et al., 1998, doi:10.1039/a706681c; COD 7027948), with its Ru replaced by Os. A real crystal of the compound, if there is one, may pack or join in another way, which would probably make it less volatile. Some of its sites were disordered, and only one of each was kept. As it's used here, it's in P2_1/c and is made of molecules, with 4 C15H21O6Os in a primitive cell.", "method": "Plane-wave PAW DFT in VASP 6.6.1, at 520 eV, without spin–orbit coupling. rev-vdW-DF2 relaxed the crystal, with its cell and in its starting symmetry unless a mode at Γ proved clearly unstable, and the free molecule. r²SCAN-D4, r²SCAN+rVV10 and, in all but the dearest crystals, PBE0-D4 are single points on those structures. The compound is taken to stay this crystal and to evaporate whole: melting, other crystal forms, the loss of a ligand and decomposition weren't calculated, so a value doesn't show that it can be sublimed. Each molecule is in a cube that keeps it over 9 Å from its images, with a dipole correction. The crystal's k-mesh is 2×2×1 for its energies, in a primitive cell of 7.4×13.8×16.0 Å, and repeats over at least 10.5 Å for its relaxation. PBE0's exact exchange is cut off at 7 Å in both phases. No larger or smaller molecule was tried in the vapour. Its vibrations weren't calculated, so it has no vapour pressure, and the crystal's stability is untested.", "known_errors": ["In a check against measurements, rev-vdW-DF2 met our marks for enthalpies and temperatures, but missed our mark for changes between like compounds. They're mostly halides, carbonyls, cyclopentadienyls and β-diketonates, with no amide or alkoxide. Some vibrations, single points and gases' shapes were redone after its first scores.", "On 69 measured crystals the enthalpy's mean error was 13% in rev-vdW-DF2, 13% in r²SCAN-D4, 19% in r²SCAN+rVV10 and 11% in PBE0-D4, with biases of +8%, +3%, +17% and +3%. Part of that is the measurements', as two of one compound differ by 13% on average, in the 39 that have several. In rev-vdW-DF2 the change between 92 like pairs was off by 14 kJ/mol (81% of its mean size), with the right sign in 40 of the 53 changes of 10 kJ/mol or more.", "On 29, the kelvins at which a measured pressure is reached were off by 8%, 12%, 8% and 12%, in that order of methods, and the pressures by a mean 1.0, 1.6, 1.0 and 1.7 powers of ten. For the 16 metal-organics, hypothetical packings included, log10 of the calculated pressure over the measured one averaged +1.2, +1.9, +0.1 and +2.4, and 9 M(acac)3's entropies of sublimation were 12 to 20% too high, which r²SCAN+rVV10's high enthalpies offset.", "Hypothetical packings were off by 24% in 25 enthalpies and 15% in 6 temperatures, in rev-vdW-DF2. The worst temperature, ZrBr4's, was off by -44%.", "A second DFT program, our DFT code, repeated 44 early crystals' static energies on the same structures. It differed by a mean 1.5% in r²SCAN+rVV10, but was always lower in rev-vdW-DF2: by 4 to 7% for compounds with carbon, and by up to 18% for halides.", "In small crystals, 680 eV (six tested) or finer grids (five) moved the static energies by 0.6% at most. Another 3 Å on the least vacuum and the mesh's least repeat (eleven) moved them by up to 0.3%, or 2% in SbI3. A larger cell for the vibrations moved six crystals' entropies by up to 1.6%, and their lowest optical modes by up to 7%, but in 39 whose first cell had forces of over 0.04 eV/Å it moved the entropy by up to 6%, and in 17 of those a low mode by 10 to 58%. ", "For a random 30 early molecules of over 35 atoms, a longer search of the gas's shapes, from another seed, gained at most 0.6 kJ/mol (0.3% of the static energy). "], "spin": {"net_unpaired_electrons": "1", "about": "The lowest that was found in r²SCAN, for the molecule relaxed in each of its lower spins. It's held in both phases, with the crystal's molecules parallel.", "others_in_kJ_per_mol_above_it": {"3": 152}}, "sublimation": [{"change": "Os(acac)3, crystal → Os(acac)3, gas", "static_energy_kJ_per_mol": {"rev-vdW-DF2": 145.6, "r²SCAN-D4": 136.9, "r²SCAN+rVV10": 153.8, "PBE0-D4": 134.6, "range": "19.2 kJ/mol, 13% of their mean size"}, "enthalpy_at_298_K_kJ_per_mol_guessed_as_2RT_less": {"rev-vdW-DF2": 140.6, "r²SCAN-D4": 131.9, "r²SCAN+rVV10": 148.9, "PBE0-D4": 129.7, "range": "19.2 kJ/mol, 14% of their mean size"}}], "parts_of_the_first_static_energy_kJ_per_mol": {"parting_the_rigid_molecules_in_rev-vdW-DF2": 153.3, "their_relaxing_in_the_gas_in_rev-vdW-DF2": -7.7, "the_D4_term_of_r²SCAN-D4": 83.0, "the_D4_term_of_PBE0-D4": 141.9}, "in_rev-vdW-DF2": {"mean_bonds_Å": {"relaxed_crystal": {"Os–O": 2.013}, "gas": {"Os–O": 2.01}}, "crystal": {"density_g_per_cm3": 2.007, "short_contacts_between_molecules_Å": {"O···H": 2.29, "C···H": 2.76, "H···H": 2.22, "Os···C": 4.34}, "space_group": "P2_1/c", "hall_symbol": "-P 2ybc", "cell_Å_and_degrees": [13.782, 7.427, 15.987, 90.0, 99.568, 90.0], "fractional_sites": "Os 0.7357 0.7713 0.4725; O 0.6791 0.6921 0.5757; O 0.6040 0.8542 0.4126; O 0.7087 0.5220 0.4264; O 0.7965 0.8580 0.3741; O 0.8703 0.6864 0.5272; O 0.7594 0.0190 0.5248; C 0.5100 0.7346 0.5142; C 0.7748 0.5763 0.2987; C 0.9302 0.9760 0.5794; C 0.5863 0.6806 0.5793; C 0.5204 0.8175 0.4377; C 0.7301 0.4690 0.3537; C 0.8070 0.7559 0.3101; C 0.9408 0.7932 0.5621; C 0.8430 0.0782 0.5641; C 0.5626 0.6134 0.6624; C 0.4308 0.8711 0.3761; C 0.7044 0.2757 0.3329; C 0.8588 0.8424 0.2448; C 0.0382 0.7022 0.5886; C 0.8410 0.2676 0.5967; H 0.4348 0.7159 0.5260; H 0.7885 0.5121 0.2402; H 0.9964 0.0458 0.6099; H 0.5513 0.7281 0.7037; H 0.6244 0.5348 0.6963; H 0.4949 0.5319 0.6525; H 0.3716 0.9190 0.4089; H 0.4027 0.7532 0.3378; H 0.4498 0.9751 0.3327; H 0.7256 0.1903 0.3892; H 0.6242 0.2600 0.3139; H 0.7404 0.2252 0.2811; H 0.8809 0.9803 0.2642; H 0.9249 0.7642 0.2372; H 0.8107 0.8455 0.1824; H 0.0551 0.6113 0.5384; H 0.0977 0.8012 0.6042; H 0.0359 0.6173 0.6450; H 0.7997 0.3567 0.5484; H 0.8025 0.2701 0.6520; H 0.9156 0.3215 0.6166"}, "gas": {"Os(acac)3": {"search": "The learned potential OrbMol-v2 relaxed 24 shaken starts, with any groups turned, and no other isomer tried. DFT relaxed the shape that it has in the crystal's start, and the potential's lowest. They ended within 0.3 kJ/mol.", "ligand_atoms_at_bonding_distance": "Os has 6 O", "dipole_D_in_r²SCAN": 0.34, "structure_Å": "Os -0.065 0.006 0.043; O -1.511 1.402 0.247; O 1.039 0.821 1.506; O 0.797 1.239 -1.278; O 1.329 -1.423 -0.123; O -1.073 -0.818 -1.484; O -0.979 -1.187 1.393; C -0.266 2.826 1.714; C 2.644 -0.228 -1.742; C -2.009 -2.630 -0.215; C -1.374 2.503 0.901; C 0.832 2.011 1.997; C 1.906 0.957 -1.894; C 2.355 -1.324 -0.913; C -1.744 -1.932 -1.396; C -1.656 -2.241 1.095; C -2.531 3.456 0.778; C 1.896 2.462 2.958; C 2.374 2.034 -2.834; C 3.267 -2.520 -0.883; C -2.264 -2.430 -2.716; C -2.106 -3.056 2.277; H -0.300 3.791 2.221; H 3.552 -0.306 -2.340; H -2.600 -3.541 -0.310; H -3.456 2.963 1.117; H -2.677 3.724 -0.280; H -2.376 4.370 1.364; H 1.704 3.471 3.342; H 2.877 2.442 2.457; H 1.953 1.758 3.803; H 1.588 2.246 -3.575; H 2.551 2.967 -2.275; H 3.296 1.751 -3.358; H 2.713 -3.421 -1.193; H 4.137 -2.392 -1.539; H 3.614 -2.695 0.148; H -1.424 -2.568 -3.414; H -2.810 -3.376 -2.613; H -2.930 -1.674 -3.160; H -1.228 -3.387 2.852; H -2.715 -2.431 2.948; H -2.691 -3.933 1.974"}}}, "run_times": ["r²SCAN single point on a molecule, to choose its spin, in VASP, 4 runs (43 atoms): 119 to 233 s each on 16 vCPUs (AMD EPYC, Intel Xeon).", "rev-vdW-DF2 relaxation of a molecule in VASP, 3 runs (43 atoms): 2,350 to 6,690 s each on 16 vCPUs (AMD EPYC, Intel Xeon).", "rev-vdW-DF2 relaxation of a crystal and its cell in VASP (172 atoms): 5,237 s on 16 vCPUs (AMD EPYC).", "single points on a crystal, up to r²SCAN+rVV10, in VASP (172 atoms): 1,752 s on 16 vCPUs (AMD EPYC).", "single points on a crystal, up to PBE0, in VASP (172 atoms): 6,457 s on 32 vCPUs (AMD EPYC).", "rev-vdW-DF2 single point on a molecule in its crystal's shape, in VASP (43 atoms): 473 s on 16 vCPUs (Intel Xeon).", "a search of a molecule's shapes, with the learned potential OrbMol-v2 (43 atoms): 84 s on 8 vCPUs (AMD EPYC).", "single points on a molecule, up to r²SCAN+rVV10, in VASP (43 atoms): 1,553 s on 16 vCPUs (Intel Xeon).", "single points on a molecule, up to PBE0, in VASP (43 atoms): 1,210 s on 16 vCPUs (AMD EPYC)."]}